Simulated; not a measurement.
{"formula": "Rb2BiUTe4", "space_group": "P2/m", "property": "relaxed structure and formation energy", "method": {"name": "r²SCAN+rVV10", "program": "dft", "known_error": "On compounds of Pa to Cm in our tests, with or without rVV10, it missed over 50 measured formation enthalpies by 0.07 to 0.08 eV per atom and 147 volumes by 2.2% on average. Its competing phases and elements may have used any of our builds. Put on one zero, their energies agreed within 0.13 meV per atom in nine of ten, but about one magnetic run in fifty ended in another state."}, "notes": ["A learned potential took the relaxation's first steps, and DFT finished it. No distortion of lower symmetry was looked for, except any that an order of spins or orbitals brings, so the crystal may be unstable against one.", "The values with spin–orbit coupling rest on a further run, with no atom moved and the spins started along c. All the others leave it out. With Pa to Cm we haven't tested the coupling's effect on the formation energy against measurement, and it can differ much between functionals and between programs.", "The hull is built from a list of measured and predicted phases of these elements, in the same method. Most of those were relaxed by a learned potential and then loosely by DFT, which in a few left the potential's cell as it was.", "In our tests the cohesive energies of Th to Cm missed by up to 1 eV per atom.", "Without spin–orbit coupling, which lowers free atoms of Tl, Pb, Bi and Po, the cohesive energy is too high.", "A label such as Rb1 counts that element's sites, in the structure's order.", "The formation energy is relative to bcc Rb, rhombohedral Bi, α-U and trigonal Te.", "Our list of phases has no other structure of this formula, so none was compared.", "A partly filled 5f shell has several states in r²SCAN, and a calculation can end in one that is up to 0.1 eV per atom above the lowest, with another gap and another ranking of the magnetic orders.", "The moments on uranium are the spins alone, without the orbital moment, which opposes the spin and is usually as large or larger. The real moments on uranium, and their order, may be quite different, or they may vanish.", "Uranium has no stable isotope, so this crystal is radioactive.", "Its gap is called direct or indirect in the zone of the magnetic cell, which is twice as large as the crystal's primitive cell and folds its bands.", "Without spin–orbit coupling, the gap in r²SCAN+rVV10 of a compound of Pb, Bi or Po can be far wider than the real one, as it is in PbTe and Bi₂Te₃.", "With spin–orbit coupling a gap in r²SCAN+rVV10 is usually too narrow, so it needn't be nearer the real one than the gap without.", "r²SCAN+rVV10 can choose the wrong magnetic order, or give one to a crystal that really has none."], "structure": {"cell": {"a": 8.014, "b": 4.6, "c": 8.827, "beta": 107.42}, "sites": [["Rb", "1a", 0, 0, 0], ["Rb", "1e", 0.5, 0.5, 0], ["Bi", "1f", 0, 0.5, 0.5], ["U", "1g", 0.5, 0, 0.5], ["Te", "2m", 0.2338, 0, 0.7054], ["Te", "2n", 0.2632, 0.5, 0.2932]], "relaxed_in": "r²SCAN+rVV10", "before_relaxation": {"source": "a calculated one from the Alexandria database", "space_group": "P2/m", "cell": {"a": 8.07, "b": 4.674, "c": 8.915, "beta": 107.58}, "sites": [["Rb", "1a", 0, 0, 0], ["Rb", "1e", 0.5, 0.5, 0], ["Bi", "1f", 0, 0.5, 0.5], ["U", "1g", 0.5, 0, 0.5], ["Te", "2m", 0.2364, 0, 0.7008], ["Te", "2n", 0.2698, 0.5, 0.2988]]}}, "values": {"formation_energy_eV_per_atom": -0.984, "energy_above_hull_meV_per_atom": 3, "cohesive_energy_eV_per_atom": 3.51, "band_gap_eV": 0.33, "gap_is_direct": true, "least_direct_gap_eV": 0.33, "density_g_per_cm3": 6.03, "volume_Å3_per_atom": 38.81, "magnetic_order": "antiferromagnetic", "kind_of_order_is_decided_in_this_method": true, "net_moment_μB_per_formula_unit": 0.0, "formation_energy_with_spin_orbit_eV_per_atom": -0.936, "band_gap_with_spin_orbit_eV": 0.0, "dimensions_of_bonding": 3, "is_polar": false, "nearest_neighbours_Å": {"Bi–Te": 3.17, "U–Te": 3.19, "Rb–Te": 3.63}, "neighbours": {"Rb1": "6 Te at 3.63 Å [RbTe₆ octahedron, angles 79 to 101°]", "Rb2": "6 Te at 3.64 Å [RbTe₆ octahedron, angles 78 to 102°]", "Bi": "6 Te (4 at 3.17 and 2 at 3.18 Å) [BiTe₆ octahedron]", "U": "6 Te at 3.19 Å [UTe₆ octahedron, angles 87 to 93°]", "Te1": "2 Bi at 3.17 Å, 1 U at 3.19 Å and 3 Rb (1 at 3.63 and 2 at 3.64 Å)", "Te2": "1 Bi at 3.18 Å, 2 U at 3.19 Å and 3 Rb (2 at 3.63 and 1 at 3.64 Å)"}, "lowest_mixture_of_other_formulas": [{"formula": "RbBiTe2", "space_group": "R-3m", "share_of_atoms": 0.5, "formation_energy_eV_per_atom": -0.727, "structure_is_by_analogy": true}, {"formula": "RbUTe2", "space_group": "R-3m", "share_of_atoms": 0.5, "formation_energy_eV_per_atom": -1.246, "structure_is_from": "Alexandria"}], "energy_above_that_mixture_meV_per_atom": 3}, "notes_on_the_results": {"notes": ["Through its 6 Te, Bi shares edges with 2 Bi and 4 U. Through its 6 Te, U shares edges with 4 Bi and 2 U. That count leaves out Rb.", "With spin–orbit coupling it has no gap, as the valence and conduction bands overlap by at least 0.03 eV."]}, "run_times": {"relaxation_and_ground_state": ["The learned potential PET-OMat, first guess at the structure, which DFT may not use (8 atoms): 7 s on 4 vCPUs (AMD EPYC).", "r²SCAN+rVV10 single point, 8 runs (8 atoms, spin-polarised): from 80 s to 4.3 min (both of those: 48 k-points, light settings) on 4 vCPUs (Intel Xeon), summing to 19 min.", "r²SCAN+rVV10 single point, 9 runs (spin-polarised): from 38 s to 2.6 min (both of those: 16 atoms, 24 k-points, light settings) on 16 vCPUs (Intel Xeon), summing to 11 min.", "r²SCAN+rVV10 relaxation, 4 runs (spin-polarised): from 1.9 min (8 atoms, 140 k-points, 2 steps) to 3.0 min (16 atoms, 64 k-points, 2 steps) on 16 vCPUs (Intel Xeon), summing to 9.8 min.", "r²SCAN+rVV10 single point (8 atoms, 36 k-points, light settings): 8 s on 4 vCPUs (Intel Xeon).", "r²SCAN+rVV10 single point with band energies, 3 runs (16 atoms, spin-polarised): from 81 s (24 k-points, bands at 11 k-points) to 6.8 min (64 k-points, bands at 81 k-points) on 16 vCPUs (Intel Xeon), summing to 13 min.", "r²SCAN+rVV10+SOC single point with band energies (16 atoms, 24 k-points, bands at 11 k-points): 34 min on 16 vCPUs (Intel Xeon).", "Together these used 19 vCPU-hours."]}}